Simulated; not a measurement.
{"material": "amorphous Sn₆₀Ga₃₁W₉ oxide", "family": "amorphous oxide semiconductors", "design": {"base": "Sn", "second": "Ga", "second_percent": 31, "third": "W", "third_percent": 9, "fourth": null, "fourth_percent": 0}, "nominal_atomic_percent": {"Ga": 10.56, "O": 65.93, "Sn": 20.44, "W": 3.07}, "method": "One cell of this glass, which learned potentials quenched from the melt and DFT then relaxed. One cell's values scatter about the glass's. Springs kept the hot anions from pairing. So fast a quench leaves more disorder than a real glass has, and the composition may really crystallise or unmix. VASP then calculated the cells in r²SCAN+rVV10 at one k-point, without spin. A cell counts as relaxed if no force is over 0.15 eV/Å. A learned potential proposes how the ions follow a strain or a field, and directions in which it slides are pinned. That can leave one cell's modulus a fifth too high. The moduli are Voigt's averages, an upper bound. Neighbours are counted within 1.32 times the cation's usual distance to its three nearest anions, and their means are over the cations. The mean bond length averages each kind of bond's median. The formation energy is from the elements' crystals and molecules, whose runs had their own cutoff and k-meshes, with no correction. The electrons' responses are plain r²SCAN's. ε∞ is from our DFT code, by perturbation theory on a 3×3×3 mesh, with the cells as VASP had relaxed them. The ions' part of κ is VASP's, with Born charges from a finite field at one k-point. The spectrum is VASP's, of independent electrons on a 3×3×3 mesh, with the empty bands raised by HSE06's shift. Tauc's line is fitted where α is 30,000 to 200,000 per cm, and no gap is given where it ends well below the cells' lowest transitions. The index is at 633 nm, from our DFT code's ε∞, with that spectrum's dispersion.", "check_against_measurements": {"summary": "Against measurements on dense films and bulk glasses of oxides and oxynitrides, this method's mean error, and its root-mean-square error in a change, were: density 1% low and 5% (45 cases); Young's modulus 18% low and 21% (29 cases); index 1% high and 3% (34 cases); dielectric constant κ 3% low and 37% (76 cases); Tauc gap 13% low and 23% (31 cases, and 1 with no value). Over amorphous materials of all sorts, they were 1% high and 2% for 50 bond lengths, and 1% high and 13% for 53 coordination numbers. No formation energy or thermal conductivity was compared. Those cases had ε∞ from VASP's finite field at one k-point, so the index and κ with our DFT code's ε∞ haven't been compared with measurements.", "properties": {"density": {"bar": "met", "least_change_taken_as_resolved": "12%"}, "Young's modulus": {"bar": "missed, with an error in a change of 21% (23% among films), against a bar of 11% and 64% for predicting no change", "least_change_taken_as_resolved": "26%"}, "refractive index": {"bar": "missed, with an error in a change of 4.1% among films, against a bar of 3.5% and 19% for predicting no change", "least_change_taken_as_resolved": "7%"}, "dielectric constant κ": {"bar": "missed, with an error in a change of 37% (45% among films), against a bar of 15% and 90% for predicting no change", "least_change_taken_as_resolved": "57%"}, "mean bond length": {"bar": "missed, with an error in a change of 2.7% among films, against a bar of 2% and 22% for predicting no change", "least_change_taken_as_resolved": "4%"}, "mean coordination number": {"bar": "missed, with an error in a change of 13% (15% among films), against a bar of 10% and 69% for predicting no change", "least_change_taken_as_resolved": "17%"}}}, "atoms_in_the_cell": {"Ga": 10, "O": 64, "Sn": 20, "W": 3}, "density_g_per_cm3": 6.245, "youngs_modulus_gpa": 122.605, "mean_coordination": 5.424, "mean_bond_length_angstrom": 2.0, "formation_energy_ev_per_atom": -1.856, "static_dielectric_constant": 12.39, "refractive_index": 2.056, "tauc_gap_ev": 2.805, "bulk_modulus_gpa": 103.255, "shear_modulus_gpa": 47.08, "electronic_dielectric_constant": 4.045, "hse06_gap_between_levels_at_gamma_ev": 2.607, "failures": [], "structure_from_the_learned_potential": {"cubic_cell_side_angstrom": 10.747, "positions_angstrom": {"Ga": [[6.874, 5.427, 5.694], [2.361, 4.917, 0.726], [8.318, 4.921, 2.052], [3.0, 8.094, 7.561], [0.783, 7.181, 9.836], [9.445, 1.423, 8.851], [1.983, 8.266, 1.474], [1.479, 7.976, 4.806], [2.489, 2.854, 9.294], [9.938, 5.201, 5.064]], "O": [[9.058, 5.887, 3.444], [3.453, 3.543, 4.966], [6.05, 1.977, 5.819], [9.576, 5.156, 0.779], [6.475, 5.302, 1.778], [1.574, 6.594, 0.647], [3.693, 0.975, 4.165], [3.047, 4.176, 7.945], [4.576, 5.867, 3.911], [8.371, 4.96, 8.94], [0.155, 9.558, 4.578], [1.202, 1.212, 5.161], [9.469, 3.409, 4.912], [0.745, 4.345, 5.945], [3.031, 1.824, 7.159], [0.984, 7.717, 2.963], [1.244, 4.12, 10.159], [5.704, 5.239, 9.712], [2.436, 4.406, 2.556], [7.515, 10.619, 0.7], [7.859, 1.991, 8.076], [1.566, 1.35, 9.67], [5.651, 9.59, 4.383], [4.268, 0.548, 10.503], [4.717, 2.893, 2.353], [5.407, 10.113, 1.852], [8.401, 8.926, 4.487], [6.801, 4.191, 4.395], [9.747, 10.477, 9.748], [2.882, 9.262, 4.93], [6.448, 7.749, 2.643], [4.757, 7.704, 7.612], [8.636, 5.64, 6.336], [6.873, 8.234, 10.665], [2.175, 10.046, 2.26], [8.324, 3.144, 2.519], [4.779, 10.287, 6.833], [0.03, 5.809, 8.48], [7.44, 10.056, 6.709], [9.968, 8.486, 7.286], [10.669, 6.942, 5.13], [2.278, 6.881, 8.725], [7.2, 7.56, 7.957], [2.15, 9.721, 7.548], [7.38, 0.907, 3.111], [1.294, 8.937, 10.441], [10.492, 0.473, 7.451], [5.937, 4.579, 7.081], [6.391, 7.077, 5.258], [2.381, 6.981, 6.143], [9.656, 7.555, 9.832], [10.404, 2.949, 8.137], [8.877, 8.725, 1.942], [4.475, 8.603, 10.162], [1.812, 1.953, 2.618], [3.738, 7.993, 2.325], [6.803, 2.929, 10.729], [6.442, 10.445, 9.157], [5.279, 2.393, 8.399], [9.084, 1.089, 5.394], [10.005, 0.547, 2.091], [3.517, 3.511, 10.721], [4.149, 5.752, 1.049], [9.411, 2.343, 10.489]], "Sn": [[1.68, 5.461, 7.301], [5.784, 7.18, 9.314], [6.831, 3.704, 8.777], [2.973, 0.256, 6.025], [9.033, 6.812, 7.921], [0.962, 10.38, 9.061], [10.023, 4.213, 9.87], [10.617, 2.359, 6.201], [0.749, 0.372, 3.295], [8.45, 1.578, 1.355], [7.671, 2.43, 4.465], [8.693, 9.057, 10.714], [6.029, 8.663, 6.247], [9.397, 9.936, 6.054], [4.465, 3.208, 6.683], [6.286, 0.809, 7.474], [7.172, 9.647, 2.99], [5.307, 4.014, 0.673], [3.967, 9.903, 3.273], [9.756, 7.766, 3.479]], "W": [[5.086, 6.605, 2.469], [3.185, 2.937, 3.28], [5.461, 10.088, 10.653]]}}, "structure_relaxed_by_dft": {"cubic_cell_side_angstrom": 10.731, "positions_angstrom": {"Ga": [[6.865, 5.423, 5.678], [2.369, 4.886, 0.716], [8.325, 4.921, 2.047], [2.998, 8.089, 7.545], [0.779, 7.155, 9.828], [9.439, 1.419, 8.828], [1.987, 8.247, 1.467], [1.481, 7.967, 4.798], [2.517, 2.812, 9.26], [9.929, 5.207, 5.063]], "O": [[9.04, 5.895, 3.445], [3.448, 3.542, 4.969], [6.035, 1.974, 5.813], [9.581, 5.157, 0.767], [6.479, 5.296, 1.768], [1.573, 6.567, 0.653], [3.677, 0.984, 4.161], [3.075, 4.185, 7.932], [4.573, 5.844, 3.908], [8.367, 4.94, 8.933], [0.161, 9.561, 4.572], [1.204, 1.228, 5.147], [9.449, 3.415, 4.914], [0.757, 4.345, 5.938], [3.02, 1.833, 7.176], [0.978, 7.704, 2.958], [1.269, 4.107, 10.109], [5.705, 5.211, 9.71], [2.444, 4.38, 2.551], [7.476, 10.61, 0.683], [7.845, 1.989, 8.064], [1.552, 1.33, 9.653], [5.64, 9.592, 4.385], [4.26, 0.56, 10.461], [4.728, 2.864, 2.362], [5.384, 10.102, 1.845], [8.391, 8.928, 4.478], [6.779, 4.175, 4.383], [9.716, 10.447, 9.725], [2.886, 9.251, 4.931], [6.434, 7.757, 2.646], [4.755, 7.687, 7.595], [8.625, 5.633, 6.341], [6.835, 8.211, 10.662], [2.165, 10.032, 2.261], [8.34, 3.144, 2.522], [4.758, 10.281, 6.831], [0.036, 5.805, 8.461], [7.432, 10.047, 6.69], [9.955, 8.488, 7.295], [10.643, 6.958, 5.141], [2.29, 6.872, 8.718], [7.19, 7.554, 7.979], [2.132, 9.71, 7.533], [7.333, 0.922, 3.092], [1.293, 8.919, 10.431], [10.483, 0.473, 7.427], [5.935, 4.584, 7.081], [6.399, 7.082, 5.25], [2.393, 6.966, 6.123], [9.63, 7.54, 9.828], [10.389, 2.953, 8.112], [8.861, 8.71, 1.93], [4.438, 8.589, 10.15], [1.795, 1.949, 2.592], [3.731, 7.979, 2.326], [6.811, 2.89, 0.009], [6.436, 10.398, 9.128], [5.269, 2.389, 8.401], [9.069, 1.092, 5.37], [9.943, 0.557, 2.091], [3.533, 3.47, 10.702], [4.145, 5.742, 1.045], [9.411, 2.337, 10.471]], "Sn": [[1.696, 5.455, 7.294], [5.752, 7.161, 9.307], [6.829, 3.692, 8.772], [2.956, 0.266, 6.026], [9.019, 6.807, 7.92], [0.943, 10.345, 9.049], [10.029, 4.199, 9.847], [10.61, 2.369, 6.186], [0.729, 0.385, 3.269], [8.393, 1.601, 1.323], [7.662, 2.421, 4.455], [8.652, 9.038, 10.691], [6.02, 8.659, 6.242], [9.388, 9.928, 6.045], [4.469, 3.217, 6.675], [6.272, 0.806, 7.467], [7.158, 9.649, 2.991], [5.308, 3.991, 0.688], [3.958, 9.889, 3.273], [9.742, 7.77, 3.474]], "W": [[5.088, 6.592, 2.466], [3.186, 2.909, 3.287], [5.446, 10.073, 10.635]]}}, "run_times": ["r²SCAN response to a field in our DFT code, 4 runs (97 to 102 atoms): 26 to 35 s each on one H100."]}